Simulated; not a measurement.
{"formula": "MnSO4·H2O", "space_group": "C2/c", "property": "orbital make-up of the electronic states", "method": {"name": "r²SCAN+U (U = 1.7 eV on Mn), with Löwdin's projections of the states", "program": "our DFT code", "known_error": "In our tests on eleven compounds of Cr to Ni, VASP's U, which acts on other orbitals than our DFT code's, gave the d states 1 to 9 points more of the valence edge, in one made the lowest empty state another band's, and moved the d states' centre up by up to 0.4 eV and the anion's p down by up to 0.6 in the five where those were compared, while another choice of orbitals often changes a share by 10 to 60% of itself."}, "notes": ["Our DFT code projects the states on free atoms' orbitals, made orthogonal by Löwdin's method, and our own script averages over energy, so counts and shares are approximate.", "A shell's centre is the mean energy of the middle 80% of its filled states, over all its element's atoms, and its marks are the means around their 10% and 90% points. Its count includes its share of the bonds, so a formally empty shell has one too.", "Energies are from the valence-band top, and states are counted down to −12 eV. A shell may have gaps between its marks, so its centre is a mean and needn't be a level. Weight in a distant band can pull a mark far out, and the centre too.", "The U lowers the filled states of the shell that it acts on and raises the empty ones, so these figures depend on its size.", "The shares of the highest filled and the lowest empty state are means over any states that are degenerate with them. Those within 0.3 eV can differ, since a flatter band nearby can outweigh that state.", "The remaining notes are on the crystal's structure and ground state.", "In our tests on oxides of divalent Mn or Ni, the gap in r²SCAN with a U was mostly too narrow, by up to 1.8 eV.", "r²SCAN+U can choose the wrong magnetic order, or give one to a crystal that really has none."], "caution": "Some of these results are doubtful; see the notes after them.", "structure": {"cell": {"a": 6.924, "b": 7.915, "c": 7.806, "beta": 115.56}, "sites": [["Mn", "4c", 0.25, 0.25, 0], ["H", "8f", 0.09, 0.0341, 0.7111], ["S", "4e", 0, 0.4107, 0.25], ["O", "4e", 0, 0.8935, 0.25], ["O", "8f", 0.0186, 0.3047, 0.1032], ["O", "8f", 0.193, 0.4791, 0.8365]], "relaxed_in": "r²SCAN+U (U = 1.7 eV on Mn)", "starting_structure": "a measured one from the Crystallography Open Database"}, "values": {"filled_shells": {"Mn 3d": {"electrons_per_atom": 5.2, "centre_eV": -2.17, "lower_mark_eV": -5.0, "upper_mark_eV": -0.4}, "H 1s": {"electrons_per_atom": 0.4, "centre_eV": -8.7, "lower_mark_eV": -10.0, "upper_mark_eV": -5.7}, "S 3p": {"electrons_per_atom": 1.2, "centre_eV": -7.38, "lower_mark_eV": -8.1, "upper_mark_eV": -4.4}, "O 2p": {"electrons_per_atom": 5.0, "centre_eV": -4.49, "lower_mark_eV": -8.5, "upper_mark_eV": -1.6}}, "shares_within_0.3_eV_of_the_valence_band_top_percent": {"Mn 3d": 54, "O 2p": 41, "S 3p": 1, "the rest": 4}, "shares_within_0.3_eV_of_the_conduction_band_bottom_percent": {"H 1s": 15, "Mn 3d": 6, "O 2p": 3, "the rest": 76}, "shares_of_the_highest_filled_state_percent": {"Mn 3d": 49, "O 2p": 47, "the rest": 4}, "shares_of_the_lowest_empty_state_percent": {"H 1s": 15, "Mn 3d": 2, "O 2p": 2, "the rest": 80}}, "ground_state": {"method": "r²SCAN+U", "program": "our DFT code", "energy_above_hull_meV_per_atom": 0, "magnetic_order": "antiferromagnetic"}, "notes_on_the_results": {"notes": ["What a shell has below the lowest energy that is counted, as in the 2s bands of N, O and F, is left out, so its count can be short. That limit may run through a band here, so the marks and centres of H 1s may depend on it.", "The rest of the states lies in shells that aren't named, such as most elements' outer s, or in no orbital, as between the atoms. At the conduction-band bottom it is so large that the named shells are a poor description. Most metals' empty p shells aren't projected on, so their neighbours' counts and shares take in part of that weight."]}, "run_times": {"this_property": ["Our DFT code, r²SCAN+U single point with density of states (36 atoms, 4×4×4 k-mesh, 504-point k-mesh for the density of states, spin-polarised): 76 s on 16 vCPUs (AMD EPYC)."]}}